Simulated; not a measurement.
{"formula": "Al(OH)2Cl·2H2O", "space_group": "C2/c", "property": "infrared spectrum", "method": {"name": "r²SCAN+rVV10, from the harmonic vibrations at Γ and the Born charges, with the response to a field in r²SCAN", "program": "dft", "known_error": "In our tests of r²SCAN on 200 measured infrared and Raman lines of 41 crystals, half of the frequencies were within 1.6% and nine in ten within 7%, soft ones worst, but no intensity was compared with a measurement."}, "notes": ["By symmetry, the optical modes are 17Ag + 19Bg, seen in Raman spectra alone; and 16Au + 17Bu, seen in infrared spectra alone.", "Only a few kinds of bond are examined in naming a mode's motion, so it may also stretch others.", "The lines are at their harmonic, transverse frequencies. Stability away from Γ wasn't calculated. Intensities are areas, averaged over directions and for a mole of the formula as it's written. A relative one has the largest as 100, and is null where symmetry forbids the line. Brackets give the direction of the field that is absorbed. Only the main shares of the kinetic energy are given.", "Harmonic stretches of bonds to H lie several per cent above the real ones.", "The remaining notes are on the crystal's structure and ground state.", "The gap in r²SCAN+rVV10 is typically 20 to 30% too narrow, by our tests."], "caution": "Some of these results are doubtful; see the notes after them.", "values": {"infrared_active_lines": 33, "strongest_line_cm-1": 3484, "its_intensity_km_per_mol": 2444, "total_intensity_km_per_mol": 10113, "highest_polar_longitudinal_frequency_cm-1": 3758, "lines": [{"frequency_cm-1": 11, "symmetry": "Bg", "relative_intensity": null, "raman_active": true, "kinetic_energy": "Cl 47%, O 44%"}, {"frequency_cm-1": 99, "symmetry": "Ag", "relative_intensity": null, "raman_active": true, "kinetic_energy": "Cl 92%"}, {"frequency_cm-1": 106, "symmetry": "Bu (⊥ b)", "relative_intensity": 0, "raman_active": false, "kinetic_energy": "O 69%, Cl 21%"}, {"frequency_cm-1": 117, "symmetry": "Au (∥ b)", "relative_intensity": 0, "raman_active": false, "kinetic_energy": "Cl 63%, O 27%"}, {"frequency_cm-1": 126, "symmetry": "Bu (⊥ b)", "relative_intensity": 2, "raman_active": false, "kinetic_energy": "Cl 70%, O 19%"}, {"frequency_cm-1": 129, "symmetry": "Bg", "relative_intensity": null, "raman_active": true, "kinetic_energy": "Cl 80%, O 16%"}, {"frequency_cm-1": 137, "symmetry": "Bg", "relative_intensity": null, "raman_active": true, "kinetic_energy": "O 58%, Cl 36%"}, {"frequency_cm-1": 181, "symmetry": "Bu (⊥ b)", "relative_intensity": 5, "raman_active": false, "kinetic_energy": "O 41%, Cl 39%, Al 16%"}, {"frequency_cm-1": 194, "symmetry": "Au (∥ b)", "relative_intensity": 2, "raman_active": false, "kinetic_energy": "O 77%", "motion": "shifts H₂O groups"}, {"frequency_cm-1": 201, "symmetry": "Ag", "relative_intensity": null, "raman_active": true, "kinetic_energy": "O 82%", "motion": "shifts H₂O groups"}, {"frequency_cm-1": 210, "symmetry": "Bg", "relative_intensity": null, "raman_active": true, "kinetic_energy": "O 61%, Cl 29%"}, {"frequency_cm-1": 228, "symmetry": "Bu (⊥ b)", "relative_intensity": 0, "raman_active": false, "kinetic_energy": "O 71%", "motion": "shifts H₂O groups"}, {"frequency_cm-1": 231, "symmetry": "Bg", "relative_intensity": null, "raman_active": true, "kinetic_energy": "O 86%"}, {"frequency_cm-1": 232, "symmetry": "Ag", "relative_intensity": null, "raman_active": true, "kinetic_energy": "O 86%", "motion": "shifts H₂O groups"}, {"frequency_cm-1": 265, "symmetry": "Bg", "relative_intensity": null, "raman_active": true, "kinetic_energy": "Al 51%, O 33%"}, {"frequency_cm-1": 277, "symmetry": "Ag", "relative_intensity": null, "raman_active": true, "kinetic_energy": "O 84%"}, {"frequency_cm-1": 290, "symmetry": "Au (∥ b)", "relative_intensity": 3, "raman_active": false, "kinetic_energy": "O 80%, H 18%", "motion": "shifts H₂O groups"}, {"frequency_cm-1": 316, "symmetry": "Au (∥ b)", "relative_intensity": 5, "raman_active": false, "kinetic_energy": "O 76%"}, {"frequency_cm-1": 317, "symmetry": "Bu (⊥ b)", "relative_intensity": 4, "raman_active": false, "kinetic_energy": "O 78%"}, {"frequency_cm-1": 331, "symmetry": "Ag", "relative_intensity": null, "raman_active": true, "kinetic_energy": "O 46%, Al 42%"}, {"frequency_cm-1": 381, "symmetry": "Bg", "relative_intensity": null, "raman_active": true, "kinetic_energy": "O 49%, H 42%"}, {"frequency_cm-1": 391, "symmetry": "Bg", "relative_intensity": null, "raman_active": true, "kinetic_energy": "H 72%, O 21%", "motion": "turns H₂O groups"}, {"frequency_cm-1": 392, "symmetry": "Bu (⊥ b)", "relative_intensity": 0, "raman_active": false, "kinetic_energy": "O 77%, H 15%", "motion": "shifts H₂O groups"}, {"frequency_cm-1": 415, "symmetry": "Bu (⊥ b)", "relative_intensity": 1, "raman_active": false, "kinetic_energy": "H 92%", "motion": "turns H₂O groups"}, {"frequency_cm-1": 423, "symmetry": "Ag", "relative_intensity": null, "raman_active": true, "kinetic_energy": "O 63%, H 35%", "motion": "shifts OH groups"}, {"frequency_cm-1": 432, "symmetry": "Au (∥ b)", "relative_intensity": 0, "raman_active": false, "kinetic_energy": "O 76%, H 21%"}, {"frequency_cm-1": 433, "symmetry": "Bg", "relative_intensity": null, "raman_active": true, "kinetic_energy": "H 86%", "motion": "turns OH groups"}, {"frequency_cm-1": 436, "symmetry": "Ag", "relative_intensity": null, "raman_active": true, "kinetic_energy": "H 70%, O 27%"}, {"frequency_cm-1": 463, "symmetry": "Au (∥ b)", "relative_intensity": 9, "raman_active": false, "kinetic_energy": "H 73%, O 27%"}, {"frequency_cm-1": 503, "symmetry": "Bg", "relative_intensity": null, "raman_active": true, "kinetic_energy": "Al 49%, O 41%"}, {"frequency_cm-1": 504, "symmetry": "Bu (⊥ b)", "relative_intensity": 2, "raman_active": false, "kinetic_energy": "H 91%", "motion": "turns OH groups"}, {"frequency_cm-1": 505, "symmetry": "Ag", "relative_intensity": null, "raman_active": true, "kinetic_energy": "H 83%"}, {"frequency_cm-1": 527, "symmetry": "Ag", "relative_intensity": null, "raman_active": true, "kinetic_energy": "O 48%, Al 26%, H 26%", "motion": "stretches Al–O"}, {"frequency_cm-1": 535, "symmetry": "Au (∥ b)", "relative_intensity": 7, "raman_active": false, "kinetic_energy": "O 55%, Al 27%, H 18%", "motion": "stretches Al–O"}, {"frequency_cm-1": 559, "symmetry": "Bu (⊥ b)", "relative_intensity": 13, "raman_active": false, "kinetic_energy": "O 42%, Al 33%, H 24%", "motion": "stretches Al–O"}, {"frequency_cm-1": 564, "symmetry": "Au (∥ b)", "relative_intensity": 0, "raman_active": false, "kinetic_energy": "H 83%", "motion": "turns H₂O groups"}, {"frequency_cm-1": 571, "symmetry": "Bg", "relative_intensity": null, "raman_active": true, "kinetic_energy": "O 60%, Al 30%", "motion": "shifts OH groups"}, {"frequency_cm-1": 595, "symmetry": "Au (∥ b)", "relative_intensity": 10, "raman_active": false, "kinetic_energy": "O 62%, H 29%", "motion": "shifts OH groups"}, {"frequency_cm-1": 626, "symmetry": "Bu (⊥ b)", "relative_intensity": 17, "raman_active": false, "kinetic_energy": "Al 36%, O 33%, H 30%", "motion": "stretches Al–O"}, {"frequency_cm-1": 634, "symmetry": "Ag", "relative_intensity": null, "raman_active": true, "kinetic_energy": "O 87%", "motion": "shifts OH groups"}, {"frequency_cm-1": 646, "symmetry": "Bu (⊥ b)", "relative_intensity": 8, "raman_active": false, "kinetic_energy": "H 83%", "motion": "turns H₂O groups"}, {"frequency_cm-1": 668, "symmetry": "Bg", "relative_intensity": null, "raman_active": true, "kinetic_energy": "H 75%, O 23%", "motion": "turns H₂O groups"}, {"frequency_cm-1": 691, "symmetry": "Au (∥ b)", "relative_intensity": 1, "raman_active": false, "kinetic_energy": "H 82%", "motion": "turns H₂O groups"}, {"frequency_cm-1": 705, "symmetry": "Bg", "relative_intensity": null, "raman_active": true, "kinetic_energy": "O 44%, Al 32%, H 24%", "motion": "stretches Al–O"}, {"frequency_cm-1": 720, "symmetry": "Bg", "relative_intensity": null, "raman_active": true, "kinetic_energy": "H 78%, O 16%", "motion": "turns H₂O groups"}, {"frequency_cm-1": 728, "symmetry": "Ag", "relative_intensity": null, "raman_active": true, "kinetic_energy": "H 86%", "motion": "turns H₂O groups"}, {"frequency_cm-1": 756, "symmetry": "Ag", "relative_intensity": null, "raman_active": true, "kinetic_energy": "H 85%", "motion": "turns H₂O groups"}, {"frequency_cm-1": 774, "symmetry": "Au (∥ b)", "relative_intensity": 0, "raman_active": false, "kinetic_energy": "H 86%", "motion": "turns H₂O groups"}, {"frequency_cm-1": 794, "symmetry": "Bu (⊥ b)", "relative_intensity": 3, "raman_active": false, "kinetic_energy": "H 64%, Al 21%", "motion": "turns H₂O groups"}, {"frequency_cm-1": 937, "symmetry": "Ag", "relative_intensity": null, "raman_active": true, "kinetic_energy": "H 87%", "motion": "turns OH groups"}, {"frequency_cm-1": 948, "symmetry": "Bu (⊥ b)", "relative_intensity": 14, "raman_active": false, "kinetic_energy": "H 88%", "motion": "turns OH groups"}, {"frequency_cm-1": 956, "symmetry": "Bg", "relative_intensity": null, "raman_active": true, "kinetic_energy": "H 84%", "motion": "turns OH groups"}, {"frequency_cm-1": 974, "symmetry": "Au (∥ b)", "relative_intensity": 4, "raman_active": false, "kinetic_energy": "H 87%", "motion": "turns OH groups"}, {"frequency_cm-1": 1636, "symmetry": "Bu (⊥ b)", "relative_intensity": 16, "raman_active": false, "kinetic_energy": "H 92%", "motion": "bends H₂O groups"}, {"frequency_cm-1": 1655, "symmetry": "Bg", "relative_intensity": null, "raman_active": true, "kinetic_energy": "H 92%", "motion": "bends H₂O groups"}, {"frequency_cm-1": 1655, "symmetry": "Au (∥ b)", "relative_intensity": 4, "raman_active": false, "kinetic_energy": "H 93%", "motion": "bends H₂O groups"}, {"frequency_cm-1": 1668, "symmetry": "Ag", "relative_intensity": null, "raman_active": true, "kinetic_energy": "H 93%", "motion": "bends H₂O groups"}, {"frequency_cm-1": 3426, "symmetry": "Bu (⊥ b)", "relative_intensity": 52, "raman_active": false, "kinetic_energy": "H 95%", "motion": "stretches O–H"}, {"frequency_cm-1": 3433, "symmetry": "Bg", "relative_intensity": null, "raman_active": true, "kinetic_energy": "H 94%", "motion": "stretches O–H"}, {"frequency_cm-1": 3450, "symmetry": "Ag", "relative_intensity": null, "raman_active": true, "kinetic_energy": "H 93%", "motion": "stretches O–H"}, {"frequency_cm-1": 3456, "symmetry": "Au (∥ b)", "relative_intensity": 46, "raman_active": false, "kinetic_energy": "H 96%", "motion": "stretches O–H symmetrically"}, {"frequency_cm-1": 3484, "symmetry": "Bu (⊥ b)", "relative_intensity": 100, "raman_active": false, "kinetic_energy": "H 94%", "motion": "stretches O–H"}, {"frequency_cm-1": 3488, "symmetry": "Bg", "relative_intensity": null, "raman_active": true, "kinetic_energy": "H 94%", "motion": "stretches O–H"}, {"frequency_cm-1": 3522, "symmetry": "Ag", "relative_intensity": null, "raman_active": true, "kinetic_energy": "H 95%", "motion": "stretches O–H"}, {"frequency_cm-1": 3547, "symmetry": "Au (∥ b)", "relative_intensity": 17, "raman_active": false, "kinetic_energy": "H 93%", "motion": "stretches O–H antisymmetrically"}, {"frequency_cm-1": 3712, "symmetry": "Bg", "relative_intensity": null, "raman_active": true, "kinetic_energy": "H 94%", "motion": "stretches O–H"}, {"frequency_cm-1": 3720, "symmetry": "Bu (⊥ b)", "relative_intensity": 55, "raman_active": false, "kinetic_energy": "H 94%", "motion": "stretches O–H"}, {"frequency_cm-1": 3742, "symmetry": "Au (∥ b)", "relative_intensity": 12, "raman_active": false, "kinetic_energy": "H 94%", "motion": "stretches O–H"}, {"frequency_cm-1": 3745, "symmetry": "Ag", "relative_intensity": null, "raman_active": true, "kinetic_energy": "H 94%", "motion": "stretches O–H"}]}, "structure": {"cell": {"a": 8.731, "b": 13.146, "c": 5.123, "beta": 124.44}, "sites": [["Al", "4e", 0, 0.0506, 0.25], ["O", "8f", 0.1399, 0.0399, 0.6851], ["O", "8f", 0.1503, 0.1642, 0.2705], ["H", "8f", 0.0906, 0.2166, 0.1055], ["H", "8f", 0.2492, 0.0769, 0.8429], ["H", "8f", 0.268, 0.1502, 0.2961], ["Cl", "4e", 0, 0.6648, 0.25]], "relaxed_in": "r²SCAN+rVV10", "starting_structure": "a measured one from the Crystallography Open Database"}, "ground_state": {"method": "r²SCAN+rVV10", "program": "dft", "energy_above_hull_meV_per_atom": 8, "magnetic_order": "none"}, "notes_on_the_results": {"notes": ["The Born charges, as means over directions and each element's atoms, are 2.87 for Al, −1.28 for O, 0.57 for H and −1.19 for Cl. A line's dipole needn't follow from the mean Born charges, since their principal values run from −1.64 to −0.81 for O and from 0.28 to 1.13 for H.", "The lowest vibration at Γ, at 11 cm⁻¹, is too near zero to tell whether the crystal would distort."]}, "run_times": {"this_property": ["r²SCAN+rVV10 finite-difference Γ-point phonons with their ground state (24 atoms, 45 k-points): 77 s on 16 vCPUs (AMD EPYC).", "r²SCAN DFPT permittivity and Born charges with their ground state (24 atoms, 45 k-points, further k-points of its own for the field's response): 12 s on 16 vCPUs (AMD EPYC).", "Together these used 24 vCPU-minutes."]}}